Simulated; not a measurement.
{"formula": "SrNi2Sn2", "space_group": "P4/nmm", "property": "electric field gradients and quadrupole couplings", "method": {"name": "r²SCAN", "program": "our DFT code", "known_error": "In our tests on 74 crystals, 83 quadrupole couplings of various elements lay typically 10% from the measured ones, and within 25% four times in five, though small ones can be far off."}, "notes": ["The gradients are for atoms at rest. Vzz is the tensor's principal value of largest size. A coupling is the size of eQVzz/h, for the isotope's tabulated quadrupole moment Q (Stone, IAEA, INDC(NDS)-0833, 2021). A site's number counts its element's sites in the structure's order.", "Spin–orbit coupling is left out, which can move the gradients at and beside Sn. In our tests it moved some heavy elements' by next to nothing, and Bi's in Bi₂Se₃ by over half."], "caution": "Some of these results are doubtful; see the notes after them.", "structure": {"origin_choice": 2, "cell": {"a": 4.483, "c": 10.31}, "sites": [["Sr", "2c", 0.25, 0.25, 0.2426], ["Ni", "2a", 0.75, 0.25, 0], ["Ni", "2c", 0.25, 0.25, 0.6279], ["Sn", "2b", 0.75, 0.25, 0.5], ["Sn", "2c", 0.25, 0.25, 0.8807]], "relaxed_in": "r²SCAN", "starting_structure": "a calculated one from the Open Quantum Materials Database"}, "values": {"sites": {"Sr": {"Vzz_1e21_V_per_m2": 1.1, "asymmetry": 0.0, "isotope": "87Sr", "quadrupole_coupling_size_MHz": 8.09, "highest_NQR_line_MHz": 1.35}, "Ni1": {"Vzz_1e21_V_per_m2": 0.38, "asymmetry": 0.0, "Vzz_axis": "along c", "isotope": "61Ni", "quadrupole_coupling_size_MHz": 1.47, "highest_NQR_line_MHz": 0.737}, "Ni2": {"Vzz_1e21_V_per_m2": -2.14, "asymmetry": 0.0, "Vzz_axis": "along c (towards a neighbouring Sn)", "isotope": "61Ni", "quadrupole_coupling_size_MHz": 8.39, "highest_NQR_line_MHz": 4.2}, "Sn1": {"Vzz_1e21_V_per_m2": -13.2, "asymmetry": 0.0}, "Sn2": {"Vzz_1e21_V_per_m2": 0.96, "asymmetry": 0.0}}}, "ground_state": {"method": "r²SCAN", "program": "our DFT code", "energy_above_hull_meV_per_atom": 22, "magnetic_order": "none"}, "notes_on_the_results": {"notes": ["At Ni1, a coarser mesh of k-points changes the gradient by 14%.", "By Löwdin's projections, Ni1's d orbitals hold 8.95 electrons, and dxy + dx²−y² − (dxz + dyz)/2 − dz² is −0.07, with z along the axis of Vzz; Ni2's d orbitals hold 8.95 electrons, and dxy + dx²−y² − (dxz + dyz)/2 − dz² is −0.07, with z along the axis of Vzz. These counts move charge from anions to cations, so they compare only between sites with like neighbours, and to about 0.03 electron. A positive imbalance makes Vzz more positive, but uneven p orbitals, which aren't counted, often outweigh it.", "The gradient at Ni1 and Ni2 is less sure than the known error says. In our repeats of gradients over 0.3 × 10²¹ V/m² that passed our other checks, our DFT code's and VASP's sizes differed by over a quarter at 17 of 48 sites of Ni and 12 of 44 of Ir, against 4% of all others.", "At Sr, Sn1 and Sn2, a coarser mesh of k-points may change the gradient by up to a quarter, or by 0.04 × 10²¹ V/m² where it is small."]}, "run_times": {"this_property": ["Our DFT code, r²SCAN single point with electric field gradients, 2 runs (10 atoms): 14 s (968 k-points) and 26 s (1,960 k-points) on 16 vCPUs (AMD EPYC).", "Our DFT code, r²SCAN single point (10 atoms, 432 k-points): 34 s on 4 vCPUs (AMD EPYC).", "Together these used 13 vCPU-minutes."]}}